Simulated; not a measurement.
{"formula": "Ba(N3)2", "space_group": "P2_1/m", "property": "point defect", "of": {"defect": "Si on N's site", "site": ["N", "2e", 0.3506, 0.25, 0.8923]}, "method": {"name": "r²SCAN supercell at one k-point, searched from several starting structures in PBEsol, relaxed in VASP, given its energies by single points in our DFT code, corrected for its size, and set against HSE06's band edges", "program": "VASP 6.6.1 for the supercells' structures, with our DFT code for their energies, our DFT code for the band edges and the permittivity, and pydefect 0.10.1 for the correction", "known_error": "Twenty-four acceptors' levels were 0.26 eV from measured ones on average, and mostly too deep; formation energies were 0.5 eV off for Schottky and Frenkel pairs, nearly all in halides, and a like calculation of neutral oxygen vacancies was 0.8 eV off. All those tests but the oxygen vacancies' had VASP's energies for the supercells, and not our DFT code's. The cells weren't relaxed again in our DFT code, which would usually change the energies only slightly. A capture's relaxation and emission peak are more sensitive to that."}, "notes": ["The remaining notes are on the crystal's structure and ground state.", "r²SCAN makes azides too stable beside N₂. So an azide can seem stable though the real one would release energy by giving off N₂.", "The gap in r²SCAN is typically 20 to 30% too narrow, by our tests."], "caution": "Some of these results are doubtful; see the notes after them.", "structure": {"cell": {"a": 5.451, "b": 4.389, "c": 9.632, "beta": 99.26}, "sites": [["Ba", "2e", 0.1723, 0.25, 0.2174], ["N", "2e", 0.1384, 0.25, 0.9033], ["N", "2e", 0.3506, 0.25, 0.8923], ["N", "2e", 0.5613, 0.25, 0.8838], ["N", "2e", 0.709, 0.25, 0.3342], ["N", "2e", 0.7423, 0.25, 0.4576], ["N", "2e", 0.7752, 0.25, 0.5813]], "relaxed_in": "r²SCAN", "starting_structure": "a measured one from the Crystallography Open Database"}, "values": {"host_band_gap_eV": 5.09, "stable_charges": null, "transition_levels": [{"charges": "+3/+2", "above_valence_band_eV": 1.21, "below_conduction_band_eV": 3.88}, {"charges": "+2/+1", "above_valence_band_eV": null, "below_conduction_band_eV": null}, {"charges": "+1/0", "above_valence_band_eV": null, "below_conduction_band_eV": null}, {"charges": "0/-1", "above_valence_band_eV": 2.33, "below_conduction_band_eV": 2.76}], "formation_energy_with_fermi_level_at_valence_band_top_eV": {"+3": null, "+2": 2.01, "+1": null, "0": 5.26, "-1": 7.59}, "formation_energy_with_fermi_level_in_mid_gap_eV": 5.04, "growth_for_these_energies": {"chemical_potentials_from_elements_at_0_K_eV": {"Si": -3.45, "N": 0.0}, "in_equilibrium_with": ["the phases into which the crystal would decompose, in its place", "solid BaN₂ from the Materials Project", "solid BaSiN₂ from the Materials Project"]}, "unpaired_electrons": {"+3": 0, "+2": 1, "+1": 0, "0": 1, "-1": 0}, "capture_of_a_carrier": {"charge_before": 0, "captures": "electron", "zero_phonon_line_eV": 2.76, "relaxation_energy_eV": null, "mean_phonon_energy_meV": null, "huang_rhys_factor": null, "classical_barrier_to_nonradiative_capture_eV": null, "emission_peak_if_radiative_eV": null, "emission_width_at_300_K_eV": null}}, "ground_state": {"method": "r²SCAN", "program": "our DFT code", "energy_above_hull_meV_per_atom": 65, "magnetic_order": "none"}, "notes_on_the_results": {"notes": ["Charges from +3 to −1 were calculated, in a supercell of 56 atoms whose images lie 10.3 Å apart. There, at one mean-value k-point, away from Γ, VASP relaxed 20 defect structures with PBEsol, and then, with r²SCAN, the best at each charge that the defect held. A relaxation stops, often at its first step in the second functional, once it is predicted to gain under 4 meV more in the first or 8 meV in the second, and that gain is counted. One that runs out of steps may have up to 50 meV left. The size correction (after Kumagai and Oba) uses a static permittivity of 5.3 to 8.1 by axis. Of three sites it is on the one that is lowest at a charge of −1, by 1.44 and 1.63 eV in PBEsol. Its other charges were started only there, and on another site its levels may differ. Of the six sites that N has, only three were calculated.", "Aligned by the mean electrostatic potential, HSE06's valence-band top lies 0.48 eV below r²SCAN's, and its conduction-band bottom 0.34 eV above r²SCAN's, whose gap is 4.27 eV with the supercell's settings. Unless it is said below, a deep level stays put while those edges move, so its depth changes by that edge's shift.", "The formation energies and levels are from single points in our DFT code with r²SCAN, at the same k-point, on the structures that VASP relaxed: the perfect cell's and the defect's at charges of +3, +2, +1, 0 and −1. The elements' energies are our DFT code's too, as the chemical potentials are. The structures, the spins, the orbitals that decide which states count and the relaxation that follows a capture are VASP's. So are r²SCAN's own gap and band edges above, and the energy by which the perfect crystal traps a carrier, which therefore compares only roughly with the energies here.", "At a charge of −1, it has 2 N at 1.60 Å, where N had 2 N at 1.17 Å, and lies 0.5 Å off the site. At a charge of 0, with one unpaired electron and 89% of the atoms' spin on two N, it has 4 N at 1.62 to 1.90 Å, where N had 2 N at 1.17 Å, and lies 0.9 Å off the site, and 2 N atoms have moved 0.7 Å towards the defect's site. At a charge of +2, with one unpaired electron and 79% of the atoms' spin on four N, it has 4 N at 1.70 to 1.81 Å, where N had 2 N at 1.17 Å, and lies 1.6 Å off the site, and 2 N atoms have moved 2.2 to 2.3 Å towards the defect's site. At a charge of +3, it has 5 N at 1.73 to 1.95 Å, where N had 2 N at 1.17 Å, and lies 1.7 Å off the site, and 2 N atoms have moved 2.2 to 2.4 Å towards the defect's site.", "At a charge of +1 it or the atoms near it can rearrange, but the best such structure that was found misses being stable by 0.11 eV where it comes nearest: it has 4 N at 1.66 to 1.81 Å, where N had 2 N at 1.17 Å, and lies 1.0 Å off the site, and 2 N atoms have moved 1.7 to 1.9 Å towards the defect's site.", "By these energies the crystal can't form from N₂ at 1000 K and 1 bar (−1.03 eV for N), so, of the growths that its competing phases allow, the one that needs the least of that gas is taken, whether or not it is the best. These energies put the crystal 56 meV per atom above its competing phases of other formulas, so it is taken as level with them, which narrows the chemical potentials' range or fixes them.", "At a charge of 0 the defect can capture an electron from the conduction-band bottom, which frees 2.76 eV. The energy that the atoms then give to phonons is too sensitive to the small forces that were left on the initial structure, so it isn't given, and nor is what follows from it. Any error in HSE06's gap passes into these energies. The electron is taken from its band's edge, though by this method it first traps itself in this crystal, by 1.02 eV, which would lower the zero-phonon line by as much.", "The closed shell at a charge of +1 came out unstable beside a stable open one, from whose structure it wasn't started. So a lower form or spin of it may have been missed, and its energy and levels aren't settled.", "These numbers aren't settled, and are only for information. The charges that came out stable are +3, +2, 0 and −1. With the Fermi level at the valence-band top, the formation energy came out at 3.74 eV at a charge of +1. Counted from the valence-band top, the runs put the level (+2/0) at 1.62 eV.", "No growth is in equilibrium with so unstable a crystal. Its own atoms' chemical potentials are on average 0.06 eV higher than those that are used, and one element's may be many times that, which would shift the formation energies, but not the levels. The supercell's shape and volume were held, and the strain around this Si reaches its images, so the formation energies may be too high or too low.", "The size correction reaches 2.8 eV, so the energy at a charge of +3 is less sure. Only the nearest neighbours are listed, so longer bonds may be left out. HSE06 often makes so wide a gap too narrow, by a few tenths of an eV or, in the widest, by over 2 eV, so levels may lie further from one edge or both than is given, and one just inside the true gap may be missed. The edges' error also passes into the formation energies of charged states, and of those with a shallow or localised carrier.", "At one or more charges, the potentials at the distant atoms, on which the correction for the supercell's size is aligned, disagree among themselves. So that correction is unusually uncertain there, and the values that it's likeliest to spoil aren't given."]}, "run_times": {"this_property": ["Our DFT code, r²SCAN single point (14 atoms, 48 k-points): 8 s on 4 vCPUs (AMD EPYC).", "Our DFT code, HSE06 single point with band energies (14 atoms, 24 k-points, bands at 1 k-point): 43 s on 16 vCPUs (AMD EPYC).", "Our DFT code, r²SCAN single point with band energies (14 atoms, 105 k-points, bands at 4 k-points): 11 s on 4 vCPUs (AMD EPYC).", "Our DFT code, r²SCAN DFPT Γ-point phonons, permittivity and Born charges with their ground state (14 atoms, 48 k-points, further k-points of its own for the field's response): 17 s on 16 vCPUs (AMD EPYC).", "pydefect, finite-size charge corrections, 24 runs: 2 to 3 s each on 4 vCPUs (AMD EPYC), summing to 62 s.", "Our DFT code, r²SCAN single point, 6 runs (56 atoms, 1 k-point): from 18 s to 52 s (spin-polarised, charged cell) on 4 vCPUs (Intel Xeon), summing to 3.3 min.", "Its runs, timed or not, include those on the perfect crystal, and any on an element, but not those behind its hull of competing phases."]}}